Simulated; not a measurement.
{"formula": "BaTaSe3", "space_group": "P6_3/mmc", "property": "surface energy and work function", "of": {"face": "(2 1 -3 0)", "termination": "Se, with Se (out of BaSe) at 0.41 Å, Ba (out of BaSe) at 1.26 Å, Se at 1.63 Å and 2 Ta at 2.04 Å beneath it as cut"}, "method": {"name": "r²SCAN+rVV10 on a slab", "program": "dft"}, "notes": ["The cut isn't flat, but goes round some atoms.", "The cut breaks 21.6 Ba–Se (3.54 to 3.59 Å) bonds per nm², for the two new faces together.", "The slab is bare and stoichiometric. A learned potential (PET-OMat) chose its cut and starting positions, from which r²SCAN+rVV10 relaxed it, with its middle held.", "The values leave out spin–orbit coupling."], "caution": "Some of these results are doubtful; see the notes after them.", "values": {"surface_energy_J_per_m2": null, "work_function_eV": null}, "structure": {"cell": {"a": 7.178, "c": 5.85}, "sites": [["Ba", "2c", "1/3", "2/3", 0.25], ["Ta", "2a", 0, 0, 0], ["Se", "6h", 0.8265, 0.653, 0.25]], "relaxed_in": "r²SCAN+rVV10", "starting_structure": "a calculated one from the Materials Project", "slab": {"atoms": 50, "thickness_A": 11.7, "surface_cell": {"a": 5.85, "b": 18.99, "gamma": 90.0}}}, "ground_state": {"method": "r²SCAN+rVV10", "program": "dft", "energy_above_hull_meV_per_atom": 0, "magnetic_order": "none"}, "notes_on_the_results": {"notes": ["More than 3.5 Å below the face, neighbouring atoms move 0.5 Å against each other as the slab relaxes, so it may no longer be a piece of this crystal. So its figures are unreliable, and none is given as a value."], "on_the_method": {"known_error": "None applies, since it gives no value."}}, "run_times": {"this_property": ["The learned potential PET-OMat, first guess at the structure, which DFT may not use (10 atoms): 9 s on 4 vCPUs (Intel Xeon).", "The learned potential PET-OMat, screening and relaxations of candidate slabs, 3 runs (at most 112 atoms): from 49 s (1 face) to 3.6 min (12 faces) on 16 vCPUs, summing to 5.7 min.", "r²SCAN+rVV10 relaxation in a fixed cell, 3 runs (cell with vacuum): from 39 s (30 atoms, 21 k-points, 6 steps) to 2.0 min (50 atoms, 14 k-points, 6 steps) on 16 vCPUs (AMD EPYC), summing to 3.3 min.", "r²SCAN+rVV10 single point, 6 runs: from 23 s (10 atoms, 880 k-points) to 81 s (50 atoms, 30 k-points, cell with vacuum) on 16 vCPUs, summing to 4.3 min.", "Together these used 3.6 vCPU-hours.", "These runs were for 3 cuts of its faces together."]}}